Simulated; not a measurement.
{"material": "amorphous SiO₂/largely crystalline HfO₂ with an oxide layer of 75% P and 25% Li", "family": "dipole layers between amorphous silica and largely crystalline hafnia", "design": {"dopant": "Li", "codopant": "P", "share": 75}, "added_cations_1e14_per_cm2": {"Li": 1.81, "P": 5.44}, "method": "Learned potentials made this structure. NEP89 quenched the two films, and PET-MAD relaxed them, and then, with every mass set to 25 u, melted the middle of the stack at 5000 K, held it at 3200 K for 4.5 ps, cooled it to 1400 K in 9 ps and then to 100 K, and relaxed it. r²SCAN at 500 eV (PAW, Γ point, dipole correction) then relaxed it for up to 12 steps, towards 0.12 eV/Å. Atoms tagged 0 stayed where the potentials put them, and those tagged 2 moved as one body. The undoped stacks' and crystalline oxides' values were calculated beforehand in the DFT code, with the same PAW files. A threshold shift is the vacuum step of a blank, which is the same stack with a layer of HfO₂, less this stack's. In trials with P alone, no chain of bonds joined the silica to the hafnia in 3 of 16 cells. The shift of such a cell is that of two separate faces with the oxide between them, and not of a bonded gate stack.", "check_against_measurements": "This method missed its check: for six elements, differences between mean shifts were 0.32 V off, where 0.25 was allowed and predicting no change gives 0.44. That supports a large change's direction, and not its size. The other quantities are unchecked. No measured shift was compared for Li. No measured shift was compared for P.", "limits": "There is no silicon channel, gate metal or fixed charge, and the layer was put at the interface by hand. The potentials have no explicit long-range electrostatics. PET-MAD's energies favour large dipoles more than r²SCAN's do, so it probably exaggerates differences between layers. The slab's free faces can set its gap. The melt's height is fixed by an assumed volume for each oxide, which the added thickness mostly repeats.", "note": "This is one small glass. Its step scatters from glass to glass by 0.6 to 1.2 V, depending on the layer, so only the mean of many is a prediction. A state's shares are as the DFT code divides it among the atoms, and another division would give other shares.", "zero_of_the_shifts": "The blank only adds HfO₂ to HfO₂, which should shift nothing, yet its vacuum step lies 0.26 ± 0.05 V from that of the stack with no layer, for an unknown cause. So the zero of these shifts is unsure by about that much, and those from the blank were mostly more negative than the measured ones.", "threshold_shift_of_all_cells_V": {"mean": -0.681, "standard_error": 0.123, "cells": 127, "mean_from_the_stack_with_no_layer": -0.417}, "r2SCAN": {"vacuum_step_hafnia_less_silica_eV": -1.004, "slab_gap_eV": 4.232, "highest_filled_state_shares": {"Si": 0.04, "O": 0.94, "Hf": 0.0, "P": 0.0, "Li": 0.01}, "lowest_empty_state_shares": {"Si": 0.0, "O": 0.41, "Hf": 0.57, "P": 0.02, "Li": 0.0}, "threshold_shift_V": -1.3, "largest_force_left_eV_per_angstrom": 0.079, "dopants": {"Li": {"effective_coordination_number": 3.54, "oxygen_bond_angstrom": 1.966, "share_of_its_oxygens_on_Si": 0.62, "share_of_its_oxygens_on_Hf": 0.12}, "P": {"effective_coordination_number": 3.71, "oxygen_bond_angstrom": 1.525, "share_of_its_oxygens_on_Si": 0.43, "share_of_its_oxygens_on_Hf": 0.35}}, "Si_O_Si_bridges": 42, "oxygens_on_one_Si": 12, "O_O_bonds": 0}, "structure_from_the_learned_potentials": {"cell_angstrom": [10.5, 10.5, 29.0], "elements": "Si O Si Si Si O O Si O O Si O O O O O Si O Si O O O O Si O Si Si O O O O Si O O O Si Si Si O O O Si Si Si Si O Si O O O O O O Si O O Si O O O O O O O O O Si O O Si O O Hf Hf O O O O Hf O Hf O O O O O O O Hf O O O O Hf Hf O O O Hf Hf O O Hf Hf O O O Hf O O O O O O O Hf Hf O Hf O O O O O O O O Hf O Hf O Hf Hf O O Hf O Hf O Hf O Hf Hf O O O O O P O P O O O O O O O O P P O O Li P O P Li", "tags": "000101000001100001110101011000110100001110110110101011000011010011101011212221211122111211212222122122212211221122212211112211121211211221221111111111111111111111111111", "positions_angstrom": [[4.517, 4.554, 6.05], [3.075, 4.313, 6.744], [4.161, 9.939, 6.067], [7.679, 7.342, 11.923], [8.043, 7.101, 6.133], [4.004, 0.744, 10.164], [4.951, 3.144, 5.394], [3.866, 0.668, 8.548], [1.1, 3.578, 8.41], [8.564, 9.489, 8.499], [5.426, 1.963, 6.411], [10.059, 9.683, 10.716], [9.695, 1.348, 12.05], [9.339, 2.092, 8.139], [1.422, 2.11, 6.303], [8.844, 5.83, 5.536], [1.598, 0.598, 6.884], [2.283, 5.363, 11.068], [3.123, 1.285, 11.429], [7.441, 8.729, 12.776], [9.036, 8.365, 6.195], [4.823, 4.508, 11.421], [6.899, 2.22, 6.976], [0.284, 8.989, 14.749], [2.257, 0.732, 8.362], [6.106, 5.326, 10.76], [8.592, 9.375, 10.1], [7.51, 6.721, 7.631], [4.508, 1.939, 7.765], [8.569, 0.456, 6.242], [0.817, 3.026, 12.952], [9.412, 5.392, 13.394], [5.689, 4.797, 7.157], [2.913, 4.358, 13.393], [2.621, 10.382, 5.848], [6.006, 6.187, 7.929], [9.541, 4.578, 6.252], [8.461, 1.982, 6.757], [6.37, 6.448, 11.956], [5.54, 6.157, 9.46], [8.129, 7.838, 10.42], [9.264, 9.726, 7.032], [3.297, 4.233, 11.804], [1.394, 4.144, 14.02], [1.624, 3.633, 6.857], [1.732, 0.445, 11.669], [0.176, 0.047, 11.958], [5.227, 0.574, 5.596], [7.467, 4.688, 10.316], [0.638, 4.596, 5.993], [2.809, 2.849, 11.125], [5.017, 7.252, 7.209], [10.483, 9.642, 13.31], [4.933, 0.702, 13.919], [9.304, 4.631, 7.886], [4.519, 5.859, 5.059], [5.155, 7.275, 5.582], [0.322, 10.137, 7.076], [8.992, 6.624, 12.484], [3.999, 1.387, 12.809], [6.736, 7.377, 5.198], [2.066, 10.468, 18.371], [4.384, 8.617, 5.161], [4.37, 9.854, 7.707], [8.958, 3.907, 12.848], [10.03, 3.378, 10.41], [10.0, 2.934, 11.993], [8.979, 3.137, 5.735], [0.505, 5.465, 13.588], [10.008, 3.449, 8.771], [2.497, 0.674, 15.536], [1.092, 3.913, 15.594], [3.795, 2.904, 22.42], [1.976, 6.495, 19.734], [9.038, 1.494, 21.935], [3.797, 1.532, 23.895], [2.048, 4.022, 22.118], [3.876, 2.639, 20.093], [0.296, 2.908, 22.416], [7.247, 2.67, 20.12], [5.602, 1.079, 19.773], [6.768, 3.494, 16.225], [5.543, 1.494, 21.934], [3.793, 6.792, 23.866], [5.483, 7.705, 18.275], [0.171, 5.46, 19.442], [9.138, 8.299, 18.489], [2.05, 9.279, 22.106], [5.52, 6.432, 19.77], [7.478, 10.332, 10.897], [7.295, 4.353, 23.939], [2.216, 5.305, 17.956], [3.792, 4.35, 23.941], [0.298, 8.162, 22.387], [5.543, 5.5, 23.504], [9.044, 4.019, 22.124], [7.79, 7.311, 16.466], [3.801, 9.588, 23.925], [9.048, 0.238, 23.512], [0.416, 9.305, 18.733], [5.543, 4.02, 22.129], [0.297, 4.352, 23.933], [7.298, 8.159, 22.391], [3.63, 3.978, 18.513], [0.294, 6.792, 23.858], [5.541, 6.747, 21.912], [1.876, 2.793, 18.305], [9.125, 6.74, 19.81], [5.552, 9.277, 22.11], [2.047, 6.752, 21.908], [3.817, 0.14, 20.128], [4.174, 3.413, 16.499], [7.292, 1.534, 23.896], [0.3, 9.59, 23.925], [0.297, 1.533, 23.886], [9.199, 1.536, 19.781], [3.799, 8.16, 22.388], [7.292, 6.792, 23.867], [7.285, 3.812, 18.429], [3.805, 7.861, 20.251], [7.609, 5.448, 19.515], [0.239, 0.145, 20.182], [9.039, 6.749, 21.909], [7.302, 9.589, 23.93], [9.212, 3.201, 18.24], [5.5, 4.813, 18.441], [1.931, 7.96, 18.387], [2.047, 5.5, 23.497], [0.35, 7.914, 20.331], [7.293, 2.906, 22.422], [0.311, 2.627, 20.37], [7.124, 8.972, 18.33], [9.045, 5.5, 23.499], [5.469, 10.182, 18.322], [3.681, 5.376, 20.03], [5.55, 0.238, 23.514], [2.051, 1.496, 21.933], [0.549, 4.204, 17.585], [9.048, 9.277, 22.107], [2.051, 0.238, 23.511], [7.517, 0.147, 19.651], [2.031, 1.386, 19.813], [3.72, 9.16, 18.635], [7.225, 7.872, 20.222], [10.28, 9.9, 16.008], [6.391, 0.422, 13.171], [7.824, 10.115, 16.692], [8.62, 5.538, 14.834], [1.622, 5.995, 9.839], [2.464, 6.493, 8.775], [5.477, 2.67, 16.398], [0.156, 6.13, 9.96], [5.763, 2.164, 17.89], [9.966, 7.595, 15.071], [9.727, 0.572, 17.95], [4.239, 9.806, 14.373], [1.895, 8.786, 14.864], [5.236, 9.289, 11.596], [9.045, 1.597, 15.676], [3.022, 9.802, 15.426], [9.123, 0.382, 16.514], [3.627, 9.06, 16.588], [9.816, 5.87, 16.956], [8.659, 5.924, 9.473], [9.001, 6.649, 15.927], [5.405, 1.608, 15.245], [6.518, 9.805, 12.057], [8.226, 3.091, 15.016]]}, "structure_after_r2SCAN": {"cell_angstrom": [10.5, 10.5, 29.0], "elements": "Si O Si Si Si O O Si O O Si O O O O O Si O Si O O O O Si O Si Si O O O O Si O O O Si Si Si O O O Si Si Si Si O Si O O O O O O Si O O Si O O O O O O O O O Si O O Si O O Hf Hf O O O O Hf O Hf O O O O O O O Hf O O O O Hf Hf O O O Hf Hf O O Hf Hf O O O Hf O O O O O O O Hf Hf O Hf O O O O O O O O Hf O Hf O Hf Hf O O Hf O Hf O Hf O Hf Hf O O O O O P O P O O O O O O O O P P O O Li P O P Li", "tags": "000101000001100001110101011000110100001110110110101011000011010011101011212221211122111211212222122122212211221122212211112211121211211221221111111111111111111111111111", "positions_angstrom": [[4.517, 4.554, 6.05], [3.075, 4.313, 6.744], [4.161, 9.939, 6.067], [7.724, 7.35, 11.9], [8.043, 7.101, 6.133], [4.098, 0.753, 10.13], [4.951, 3.144, 5.394], [3.866, 0.668, 8.548], [1.1, 3.578, 8.41], [8.564, 9.489, 8.499], [5.426, 1.963, 6.411], [10.294, 9.648, 10.53], [9.858, 1.263, 11.977], [9.339, 2.092, 8.139], [1.422, 2.11, 6.303], [8.844, 5.83, 5.536], [1.598, 0.598, 6.884], [2.576, 5.461, 10.761], [3.198, 1.383, 11.318], [7.505, 8.772, 12.699], [9.036, 8.365, 6.195], [4.995, 4.401, 11.308], [6.899, 2.22, 6.976], [0.684, 8.816, 14.447], [2.257, 0.732, 8.362], [6.207, 5.334, 10.714], [8.782, 9.33, 10.059], [7.51, 6.721, 7.631], [4.508, 1.939, 7.765], [8.569, 0.456, 6.242], [0.988, 2.981, 12.818], [9.543, 5.322, 13.278], [5.689, 4.797, 7.157], [3.051, 4.434, 13.147], [2.621, 10.382, 5.848], [6.006, 6.187, 7.929], [9.541, 4.578, 6.252], [8.461, 1.982, 6.757], [6.407, 6.465, 11.903], [5.559, 6.154, 9.454], [8.29, 7.815, 10.42], [9.264, 9.726, 7.032], [3.43, 4.269, 11.578], [1.564, 4.182, 13.789], [1.624, 3.633, 6.857], [1.88, 0.465, 11.572], [0.354, -0.01, 11.811], [5.227, 0.574, 5.596], [7.596, 4.766, 10.266], [0.638, 4.596, 5.993], [2.86, 2.914, 10.9], [5.017, 7.252, 7.209], [10.7, 9.466, 13.07], [5.081, 0.758, 13.614], [9.304, 4.631, 7.886], [4.519, 5.859, 5.059], [5.155, 7.275, 5.582], [0.322, 10.137, 7.076], [8.976, 6.58, 12.512], [4.103, 1.578, 12.656], [6.736, 7.377, 5.198], [2.604, 10.534, 17.804], [4.384, 8.617, 5.161], [4.37, 9.854, 7.707], [9.082, 3.806, 12.817], [10.056, 3.344, 10.388], [10.134, 2.852, 11.936], [8.979, 3.137, 5.735], [0.638, 5.434, 13.244], [10.008, 3.449, 8.771], [2.8, 0.497, 15.0], [1.3, 4.037, 15.359], [4.314, 2.996, 21.836], [2.52, 6.582, 19.196], [9.557, 1.586, 21.351], [4.316, 1.624, 23.31], [2.567, 4.114, 21.534], [4.376, 2.732, 19.596], [0.815, 3.0, 21.831], [7.699, 2.752, 19.575], [6.083, 1.157, 19.234], [7.209, 3.354, 15.718], [6.063, 1.586, 21.35], [4.312, 6.884, 23.281], [5.95, 7.82, 17.734], [0.721, 5.486, 19.091], [9.636, 8.458, 17.953], [2.569, 9.371, 21.522], [6.052, 6.532, 19.208], [7.77, 10.369, 10.82], [7.815, 4.445, 23.354], [2.686, 5.337, 17.509], [4.311, 4.442, 23.356], [0.818, 8.254, 21.802], [6.063, 5.592, 22.92], [9.563, 4.111, 21.539], [8.112, 7.448, 16.11], [4.32, 9.68, 23.34], [9.567, 0.33, 22.928], [0.938, 9.391, 18.153], [6.062, 4.112, 21.544], [0.817, 4.445, 23.349], [7.817, 8.251, 21.806], [4.179, 4.067, 17.994], [0.814, 6.884, 23.274], [6.06, 6.839, 21.328], [2.478, 2.814, 17.748], [9.647, 6.812, 19.182], [6.072, 9.369, 21.525], [2.567, 6.844, 21.324], [4.329, 0.203, 19.578], [4.622, 3.634, 15.879], [7.812, 1.626, 23.312], [0.819, 9.682, 23.34], [0.816, 1.625, 23.301], [9.679, 1.596, 19.227], [4.319, 8.252, 21.804], [7.812, 6.885, 23.283], [7.731, 3.912, 17.936], [4.302, 7.946, 19.686], [8.079, 5.502, 19.062], [0.762, 0.239, 19.609], [9.559, 6.841, 21.325], [7.821, 9.681, 23.345], [9.61, 3.231, 17.723], [6.013, 4.985, 17.815], [2.436, 8.025, 17.82], [2.566, 5.592, 22.913], [0.853, 7.992, 19.738], [7.812, 2.998, 21.837], [0.826, 2.755, 19.712], [7.609, 9.061, 17.756], [9.564, 5.592, 22.915], [5.97, 10.303, 17.724], [4.244, 5.458, 19.493], [6.07, 0.33, 22.929], [2.57, 1.588, 21.349], [1.01, 4.161, 17.405], [9.567, 9.369, 21.523], [2.57, 0.33, 22.926], [8.014, 0.256, 19.072], [2.564, 1.43, 19.256], [4.247, 9.225, 18.071], [7.743, 7.961, 19.62], [10.821, 9.786, 15.706], [6.506, 0.545, 12.811], [8.345, 10.231, 16.14], [8.964, 5.454, 14.812], [1.683, 6.03, 9.661], [2.323, 6.58, 8.481], [5.822, 2.742, 15.922], [0.25, 6.079, 9.986], [5.957, 2.361, 17.46], [10.393, 7.453, 14.896], [10.254, 0.714, 17.407], [4.527, 9.735, 13.796], [2.289, 8.577, 14.408], [5.512, 9.267, 11.207], [9.738, 1.505, 15.007], [3.386, 9.646, 14.905], [9.692, 0.408, 15.992], [4.115, 8.987, 16.034], [10.005, 5.984, 16.956], [8.76, 5.99, 9.422], [9.327, 6.664, 15.762], [5.622, 1.526, 14.968], [6.692, 9.839, 11.835], [8.595, 2.844, 14.557]]}, "run_times": ["melt and quench of 2 cells with the learned potential PET-MAD, 64 runs (168 atoms): 2,181 to 4,657 s each on 4 vCPUs (AMD EPYC, Intel Xeon).", "r²SCAN relaxation, 128 runs (168 atoms): 106 to 568 s each on 16 vCPUs (AMD EPYC, Intel Xeon).", "HSE06 single point, 4 runs (168 atoms): 390 to 736 s each on 16 vCPUs (AMD EPYC, Intel Xeon)."]}